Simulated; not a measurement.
{"formula": "YPSe", "space_group": "Pnma", "property": "Bader charges", "method": {"name": "r²SCAN, with Bader's analysis of the density", "program": "our DFT code", "known_error": "In our tests on over 100 crystals, our DFT code's and VASP's mean charges of an element differed by 0.01 e in the median, and by about 0.3 e at most, in perchlorates, where our DFT code's match a calculation with all the electrons."}, "notes": ["A Bader charge is not an oxidation state: in a salt it's usually smaller, and in an alloy it also counts how the atoms share the space.", "Our own script averages the atoms' charges, and gives any maximum of the density on a bond between two like atoms of a non-metal or metalloid to those atoms."], "caution": "The crystal's structure or ground state is in some doubt; see the notes after the results.", "values": {"mean_charges_e": {"Y": 1.88, "P": -0.66, "Se": -1.22}, "mean_basin_volumes_Å3": {"Y": 14.4, "P": 21.2, "Se": 27.9}}, "structure": {"cell": {"a": 7.205, "b": 3.76, "c": 9.387}, "sites": [["Y", "4c", 0.2176, 0.25, 0.1614], ["P", "4c", 0.0865, 0.25, 0.4629], ["Se", "4c", 0.0881, 0.25, 0.849]], "relaxed_in": "r²SCAN", "starting_structure": "a calculated one from the Alexandria database"}, "ground_state": {"method": "r²SCAN", "program": "our DFT code", "energy_above_hull_meV_per_atom": 30, "magnetic_order": "none"}, "notes_on_the_results": {"notes": ["The remaining notes are on the crystal's structure and ground state.", "The crystal lies 30 meV per atom above another structure of this formula, one built by analogy with a form of YPS, in space group Pnma too but with its atoms arranged differently.", "In r²SCAN, a gap as narrow as this crystal's is often half the real one, or less."]}, "run_times": {"this_property": ["Our DFT code, r²SCAN single point with Bader charges (12 atoms, 360 k-points): 13 s on 16 vCPUs (Intel Xeon)."]}}